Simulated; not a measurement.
{"step": "H2O* + O* → 2 OH*", "face": "NiSi(111)", "about": "Part of a network of reactions for the thermal atomic layer deposition of NiSi on itself. The slab was cut from the crystal at rev-vdW-DF2's lattice (a = 5.156, b = 3.364, c = 5.600 Å), and is 8.2 Å thick, with its lowest 57% of atoms held and Ni and Si outermost. In rev-vdW-DF2 it had the lowest surface energy, by only 1 to 3%, of 39 endings of 9 low-index faces that aren't polar, each in its smallest cell, at chemical potentials midway between those of the film's equilibria with its two neighbouring solids. In rev-vdW-DF2's tests of this slab with Cl, CO and an adatom, a finer k-mesh than the energies' moved an energy of adsorption by up to 0.01 eV (0.8%), a wider cell (where the site was the same) by 0.009 eV (0.7%), and more held layers by 0.03 eV (2.3%), where the percentages are of those energies' mean size.", "method": "Plane-wave PAW DFT in our DFT code. rev-vdW-DF2 made the structures and vibrations, from starts that learned potentials proposed, and r²SCAN+rVV10, optB88-vdW and RPBE are single points on those structures. optB88-vdW is close kin to rev-vdW-DF2, so their agreement shows little, and RPBE has no dispersion, so it binds large fragments too weakly. A star marks what is adsorbed. Each fragment is alone in its cell on a clean face, where a film that grows is crowded and rough. Energies are electronic, with no zero-point energy unless they say so. The slab is Ni42Si48, with its lowest 51 atoms held, in a cell of 1.16 nm² by 22.5 Å, with a dipole correction. Its k-mesh is 2×2 shifted for structures and 3×3 shifted for energies, which are extrapolated from a Gaussian smearing of 0.2 eV. Each energy had a search for lower electronic states. rev-vdW-DF2's also tested for a magnet, and the other methods have spin only where it found one. Wavenumbers are with the slab held still, so by the reduced mass the stretch of a bond to one of its atoms is too low, by up to about half where that atom is much the lighter. Reactants and products are each at their lowest found, and apart, from runs that aren't among those timed here. Atoms count as bonded within 1.22 times the sum of their covalent radii plus 0.1 Å, and hollows of different stacking aren't told apart.", "search": "The learned potential PET-MAD began 18 scans and 40 guesses with the bonds half made, and refined the lowest, which it also tried at 24 other places. Another learned potential climbed from 32 copies of the lowest tops. DFT tried 2 of the lowest paths, and a lower one may exist. Moves between sites and conformers are taken to be faster than the step. One calculator jumped between all these structures, which is the likely cause of any warning on its trajectory's energy.", "known_errors": ["Against 15 barriers of small molecules on Ru, Rh, Ir and NiAl, derived from measurements (three are those of functionals that match molecular beams, one of them RPBE), the mean absolute error was 0.41 eV (46% of the mean size) in rev-vdW-DF2, 0.50 (55%) in r²SCAN+rVV10, 0.35 (39%) in optB88-vdW and 0.16 (18%) in RPBE. On average rev-vdW-DF2 put the 7 from the gas 0.56 eV (77%) too low, the 5 splittings on the surface 0.29 eV (31%) too low and the 3 recombinations 0.28 eV (22%) too high. In rev-vdW-DF2, 29 differences between them of over 0.2 eV (0.87 on average) were 58% off, and 86% had the right sign. So rev-vdW-DF2 missed our pass mark (0.2 eV and 25%, with differences under 50% off and 85% right in sign). RPBE met it. Trends between faces are barely tested. No measured case had a halogen, a precursor or a large ligand, or was on Mo or a silicide.", "A random 162 steps were searched again on PET-MAD alone, about three times as hard and from another seed. In rev-vdW-DF2 its top was over 0.1 eV lower (about 14% of a typical barrier) in 24, and that much higher in 11. Only 10 of the lower ones were converged saddles that lead to the products, and those were at most 0.5 eV lower.", "As a test of the program alone, VASP made r²SCAN+rVV10 single points on the same structures for 1099 steps of smaller fragments without spin. Its barriers differed from our DFT code's by a mean 0.004 eV (0.6% of their mean size), and by at most 0.03."], "outcome": "The top is a saddle that was converged on DFT's forces, with a negative curvature along its mode. DFT relaxations from its two sides gave the structures before and after it. Those could stop at 0.05 eV/Å, so either may be a shelf and no true minimum.", "top_above_the_reactants_eV": {"rev-vdW-DF2": -0.25, "r²SCAN+rVV10": -0.23, "optB88-vdW": -0.24, "RPBE": -0.16, "range": "0.09 eV, 41% of their mean size (0.02 eV without RPBE)"}, "reaction_energy_eV": {"rev-vdW-DF2": -0.89, "r²SCAN+rVV10": -0.93, "optB88-vdW": -0.95, "RPBE": -1.06, "range": "0.17 eV, 18% of their mean size (0.06 eV without RPBE)", "signs": "agree"}, "rates": {"about": "By transition-state theory, at kT/h over the highest in free energy of the top and the two sides, with no tunnelling, diffusion or count of equivalent paths. Where two fragments meet, a constant is per site, and is to be multiplied by both coverages. The adsorbate's atoms vibrate harmonically on a rigid slab, with imaginary modes and those under 50 cm⁻¹ raised to that, which understates the entropy of what is loosely bound.", "°C": [200, 300, 400], "forward": "In every method its free energy only falls, so it's at the theory's ceiling of kT/h, about 1e13 per s.", "backward": {"rev-vdW-DF2_zero_point_change_to_the_top_eV": -0.03, "rev-vdW-DF2_prefactor_over_the_top_at_300_°C_per_s": "1.7e+11", "log10_rate_constant_per_s": {"rev-vdW-DF2": [2.5, 4.2, 5.5], "r²SCAN+rVV10": [2.1, 3.9, 5.2], "optB88-vdW": [1.9, 3.7, 5.1], "RPBE": [0.7, 2.7, 4.2], "range": [1.8, 1.5, 1.3], "range_without_RPBE": [0.6, 0.5, 0.4]}}}, "in_rev-vdW-DF2": {"apart": {"H2O*": "O to 1 Si", "O*": "O to 2 Si", "OH*": "O to 1 Si"}, "along_the_path": {"before": {"eV_against_the_top_on_the_structures_mesh": -0.01, "parting_O1–H2_Å": 1.05, "forming_H2–O4_Å": 1.55, "bonded": "O to 1 Si; O to 2 Si"}, "top": {"eV_against_the_top_on_the_structures_mesh": 0.0, "parting_O1–H2_Å": 1.14, "forming_H2–O4_Å": 1.34, "bonded": "O to 1 Si; O to 2 Si"}, "after": {"eV_against_the_top_on_the_structures_mesh": -0.22, "parting_O1–H2_Å": 1.77, "forming_H2–O4_Å": 1.0, "bonded": "O to 1 Si; O to 2 Si"}}, "at_the_top": {"bonds_to_the_slab_Å": {"O1–Si(s)": [1.84], "O4–Si(s)": [1.78, 1.79]}, "own_bonds_Å": {"O1–H2": 1.14, "O1–H3": 0.98}, "bader_charge_e": -1.66, "bader_charges_e": {"O1": -1.31, "H2": 0.62, "H3": 0.59, "O4": -1.56}, "work_function_eV": {"clean": 4.92, "with_it": 4.55}, "largest_move_of_a_slab_atom_Å": 0.13, "wavenumbers_cm-1": "367i 151 227 389 457 478 507 831 967 1316 1591 3589", "structure_Å": "O1 0.00 0.00 1.59; H2 -0.84 -0.76 1.43; H3 -0.36 0.84 1.95; O4 -1.73 -1.61 0.90; Si(s) 0.71 0.15 -0.09; Si(s) -2.60 -0.61 -0.29; Si(s) -0.82 -2.69 -0.21"}}, "notes": ["In rev-vdW-DF2, r²SCAN+rVV10, optB88-vdW, RPBE the top lies below the reactants or the products, so the barrier is only the rise to the higher of those."], "notes_on_the_results": {"doubts": ["The minimum just before the top, with the reactants side by side, lies 0.26 eV below them apart, so the barrier from there is that much higher."]}, "run_times": ["a search for a fragment's poses with the learned potential PET-MAD (93 atoms): 289 s on 16 vCPUs (AMD EPYC).", "a search for a step's saddles with the learned potential PET-MAD (94 atoms): 981 s on 16 vCPUs (AMD EPYC).", "rev-vdW-DF2 search for a saddle and its ends in our DFT code, with the learned potential PET-MAD choosing the steps (94 atoms): 467 s on 16 vCPUs (AMD EPYC).", "rev-vdW-DF2 relaxation of a slab in our DFT code (90 atoms): 40 s on 16 vCPUs (AMD EPYC).", "rev-vdW-DF2 single point on a slab in our DFT code, with a search for lower electronic states, 3 runs (90 to 94 atoms): 17 to 356 s each on 16 vCPUs (AMD EPYC).", "r²SCAN+rVV10 single point on a slab in our DFT code, with a search for lower electronic states, 2 runs (90 to 94 atoms): 106 to 137 s each on 16 vCPUs (AMD EPYC).", "optB88-vdW single point on a slab in our DFT code, with a search for lower electronic states, 2 runs (90 to 94 atoms): 37 to 92 s each on 16 vCPUs (AMD EPYC).", "RPBE single point on a slab in our DFT code, with a search for lower electronic states, 2 runs (90 to 94 atoms): 27 to 46 s each on 16 vCPUs (AMD EPYC).", "searches for saddles and their ends with a learned potential, and not DFT (94 atoms): 34 s on one shared H100.", "rev-vdW-DF2 force constants of an adsorbate by finite differences in our DFT code (94 atoms): 459 s on 16 vCPUs (AMD EPYC)."]}